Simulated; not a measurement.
{"formula": "LiSr3TaO6", "space_group": "R-3c", "property": "infrared spectrum", "method": {"name": "r²SCAN, from the harmonic vibrations at Γ and the Born charges", "program": "dft", "known_error": "In our tests of r²SCAN on 200 measured infrared and Raman lines of 41 crystals, half of the frequencies were within 1.6% and nine in ten within 7%, soft ones worst, but no intensity was compared with a measurement."}, "notes": ["By symmetry, the optical modes are 4A1g + 10Eg, seen in Raman spectra alone; 6A2u + 11Eu, seen in infrared spectra alone; and 5A1u + 6A2g, seen in neither.", "Only a few kinds of bond are examined in naming a mode's motion, so it may also stretch others.", "The lines are at their harmonic, transverse frequencies. Stability away from Γ wasn't calculated. Intensities are areas, averaged over directions and for a mole of the formula as it's written. A relative one has the largest as 100, and is null where symmetry forbids the line. Brackets give the direction of the field that is absorbed. Only the main shares of the kinetic energy are given.", "The values leave out spin–orbit coupling.", "The remaining notes are on the crystal's structure and ground state.", "In a wide-gap oxide of Ti, V, Nb, Ta, Mo or W, the gap in r²SCAN is typically 0 to 15% below the measured edge of absorption, by our tests."], "caution": "Some of these results are doubtful; see the notes after them.", "structure": {"cell": {"a": 9.81, "c": 11.176}, "sites": [["Li", "6a", 0, 0, 0.25], ["Sr", "18e", 0.3521, 0, 0.25], ["Ta", "6b", 0, 0, 0], ["O", "36f", 0.0246, 0.1761, 0.3957]], "relaxed_in": "r²SCAN", "starting_structure": "a calculated one from the Materials Project"}, "values": {"infrared_active_lines": 17, "strongest_line_cm-1": 550, "its_intensity_km_per_mol": 1802, "total_intensity_km_per_mol": 9229, "highest_polar_longitudinal_frequency_cm-1": 677, "lines": [{"frequency_cm-1": 78, "symmetry": "A2u (∥ c)", "relative_intensity": 4, "raman_active": false, "kinetic_energy": "Sr 54%, Ta 34%"}, {"frequency_cm-1": 82, "symmetry": "Eu (⊥ c)", "relative_intensity": 1, "raman_active": false, "kinetic_energy": "Li 48%, Ta 20%, Sr 18%"}, {"frequency_cm-1": 92, "symmetry": "Eg", "relative_intensity": null, "raman_active": true, "kinetic_energy": "O 37%, Li 34%, Sr 29%"}, {"frequency_cm-1": 101, "symmetry": "Eu (⊥ c)", "relative_intensity": 0, "raman_active": false, "kinetic_energy": "Sr 67%, Ta 19%"}, {"frequency_cm-1": 111, "symmetry": "A1u", "relative_intensity": null, "raman_active": false, "kinetic_energy": "Ta 53%, Sr 39%"}, {"frequency_cm-1": 118, "symmetry": "A1g", "relative_intensity": null, "raman_active": true, "kinetic_energy": "Sr 96%"}, {"frequency_cm-1": 122, "symmetry": "A2g", "relative_intensity": null, "raman_active": false, "kinetic_energy": "Sr 99%"}, {"frequency_cm-1": 128, "symmetry": "Eu (⊥ c)", "relative_intensity": 0, "raman_active": false, "kinetic_energy": "Ta 40%, Sr 39%, O 15%"}, {"frequency_cm-1": 138, "symmetry": "Eg", "relative_intensity": null, "raman_active": true, "kinetic_energy": "Sr 86%"}, {"frequency_cm-1": 146, "symmetry": "A2u (∥ c)", "relative_intensity": 6, "raman_active": false, "kinetic_energy": "Sr 65%"}, {"frequency_cm-1": 155, "symmetry": "Eg", "relative_intensity": null, "raman_active": true, "kinetic_energy": "O 72%, Sr 27%", "motion": "turns TaO₆ groups"}, {"frequency_cm-1": 169, "symmetry": "Eg", "relative_intensity": null, "raman_active": true, "kinetic_energy": "Sr 85%"}, {"frequency_cm-1": 170, "symmetry": "A2g", "relative_intensity": null, "raman_active": false, "kinetic_energy": "O 95%", "motion": "turns TaO₆ groups"}, {"frequency_cm-1": 172, "symmetry": "Eg", "relative_intensity": null, "raman_active": true, "kinetic_energy": "O 52%, Sr 48%"}, {"frequency_cm-1": 175, "symmetry": "Eu (⊥ c)", "relative_intensity": 55, "raman_active": false, "kinetic_energy": "Sr 42%, O 33%, Ta 20%"}, {"frequency_cm-1": 180, "symmetry": "A1u", "relative_intensity": null, "raman_active": false, "kinetic_energy": "Sr 56%, Ta 31%"}, {"frequency_cm-1": 186, "symmetry": "A2g", "relative_intensity": null, "raman_active": false, "kinetic_energy": "Sr 93%"}, {"frequency_cm-1": 187, "symmetry": "Eu (⊥ c)", "relative_intensity": 32, "raman_active": false, "kinetic_energy": "Sr 64%, O 27%"}, {"frequency_cm-1": 194, "symmetry": "A2u (∥ c)", "relative_intensity": 59, "raman_active": false, "kinetic_energy": "O 71%, Sr 21%"}, {"frequency_cm-1": 205, "symmetry": "A1g", "relative_intensity": null, "raman_active": true, "kinetic_energy": "O 97%", "motion": "turns TaO₆ groups"}, {"frequency_cm-1": 216, "symmetry": "A2u (∥ c)", "relative_intensity": 34, "raman_active": false, "kinetic_energy": "O 80%", "motion": "bends TaO₆ groups"}, {"frequency_cm-1": 229, "symmetry": "Eu (⊥ c)", "relative_intensity": 9, "raman_active": false, "kinetic_energy": "O 95%", "motion": "bends TaO₆ groups"}, {"frequency_cm-1": 249, "symmetry": "Eg", "relative_intensity": null, "raman_active": true, "kinetic_energy": "Li 44%, O 31%, Sr 24%"}, {"frequency_cm-1": 260, "symmetry": "A1u", "relative_intensity": null, "raman_active": false, "kinetic_energy": "O 97%", "motion": "bends TaO₆ groups"}, {"frequency_cm-1": 274, "symmetry": "Eu (⊥ c)", "relative_intensity": 96, "raman_active": false, "kinetic_energy": "O 65%, Ta 29%", "motion": "bends TaO₆ groups"}, {"frequency_cm-1": 307, "symmetry": "A2g", "relative_intensity": null, "raman_active": false, "kinetic_energy": "O 50%, Li 48%"}, {"frequency_cm-1": 328, "symmetry": "Eu (⊥ c)", "relative_intensity": 7, "raman_active": false, "kinetic_energy": "O 60%, Li 21%", "motion": "bends TaO₆ groups"}, {"frequency_cm-1": 367, "symmetry": "Eu (⊥ c)", "relative_intensity": 27, "raman_active": false, "kinetic_energy": "O 72%", "motion": "bends TaO₆ groups"}, {"frequency_cm-1": 385, "symmetry": "Eg", "relative_intensity": null, "raman_active": true, "kinetic_energy": "O 99%", "motion": "bends TaO₆ groups"}, {"frequency_cm-1": 390, "symmetry": "A1u", "relative_intensity": null, "raman_active": false, "kinetic_energy": "O 85%", "motion": "bends TaO₆ groups"}, {"frequency_cm-1": 414, "symmetry": "Eg", "relative_intensity": null, "raman_active": true, "kinetic_energy": "O 95%", "motion": "bends TaO₆ groups"}, {"frequency_cm-1": 418, "symmetry": "A2g", "relative_intensity": null, "raman_active": false, "kinetic_energy": "O 51%, Li 48%"}, {"frequency_cm-1": 419, "symmetry": "A1g", "relative_intensity": null, "raman_active": true, "kinetic_energy": "O 100%", "motion": "bends TaO₆ groups"}, {"frequency_cm-1": 428, "symmetry": "A2u (∥ c)", "relative_intensity": 4, "raman_active": false, "kinetic_energy": "Li 64%, O 19%, Ta 16%"}, {"frequency_cm-1": 495, "symmetry": "Eu (⊥ c)", "relative_intensity": 9, "raman_active": false, "kinetic_energy": "O 97%", "motion": "stretches Ta–O antisymmetrically"}, {"frequency_cm-1": 498, "symmetry": "A2u (∥ c)", "relative_intensity": 68, "raman_active": false, "kinetic_energy": "O 97%", "motion": "stretches Ta–O antisymmetrically"}, {"frequency_cm-1": 550, "symmetry": "Eu (⊥ c)", "relative_intensity": 100, "raman_active": false, "kinetic_energy": "O 94%", "motion": "stretches Ta–O antisymmetrically"}, {"frequency_cm-1": 550, "symmetry": "A1u", "relative_intensity": null, "raman_active": false, "kinetic_energy": "O 97%", "motion": "stretches Ta–O antisymmetrically"}, {"frequency_cm-1": 565, "symmetry": "Eg", "relative_intensity": null, "raman_active": true, "kinetic_energy": "O 100%", "motion": "stretches Ta–O antisymmetrically"}, {"frequency_cm-1": 612, "symmetry": "Eg", "relative_intensity": null, "raman_active": true, "kinetic_energy": "O 98%", "motion": "stretches Ta–O antisymmetrically"}, {"frequency_cm-1": 747, "symmetry": "A1g", "relative_intensity": null, "raman_active": true, "kinetic_energy": "O 100%", "motion": "stretches Ta–O symmetrically"}, {"frequency_cm-1": 748, "symmetry": "A2g", "relative_intensity": null, "raman_active": false, "kinetic_energy": "O 98%", "motion": "stretches Ta–O symmetrically"}]}, "ground_state": {"method": "r²SCAN", "program": "dft", "energy_above_hull_meV_per_atom": 0, "magnetic_order": "none"}, "notes_on_the_results": {"notes": ["The second strongest line, at 274 cm⁻¹, is 96% as strong as the strongest, so a small error could make them change places.", "The Born charges, as means over directions and each element's atoms, are 1.03 for Li, 2.52 for Sr, 6.07 for Ta and −2.44 for O. A line's dipole needn't follow from the mean Born charges, since their principal values run from 0.79 to 1.53 for Li and from −3.75 to −1.74 for O."]}, "run_times": {"this_property": ["r²SCAN DFPT Γ-point phonons, permittivity and Born charges with their ground state (22 atoms, 32 k-points, further k-points of its own for the field's response): 31 s on 16 vCPUs (AMD EPYC)."]}}